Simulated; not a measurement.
{"formula": "Ti2IrAl", "space_group": "F-43m", "property": "Bader charges", "method": {"name": "r²SCAN, with Bader's analysis of the density", "program": "our DFT code", "known_error": "In our tests on over 100 crystals, our DFT code's and VASP's mean charges of an element differed by 0.01 e in the median, and by about 0.3 e at most, in perchlorates, where our DFT code's match a calculation with all the electrons."}, "notes": ["Sites are numbered by element in the order of the structure's list, and are given only where an element's atoms differ by 0.05 e or more.", "A Bader charge is not an oxidation state: in a salt it's usually smaller, and in an alloy it also counts how the atoms share the space.", "Our own script averages the atoms' charges, and gives any maximum of the density on a bond between two like atoms of a non-metal or metalloid to those atoms.", "Electrons between the atoms, as in an electride, count as an atom's unless the density has a maximum there.", "The values leave out spin–orbit coupling.", "The remaining notes are on the crystal's structure and ground state.", "r²SCAN can give a metal moments that are too large, or that the real one lacks, and can choose the wrong order."], "structure": {"cell": {"a": 6.223}, "sites": [["Ti", "4a", 0, 0, 0], ["Ti", "4c", 0.25, 0.25, 0.25], ["Ir", "4b", 0.5, 0.5, 0.5], ["Al", "4d", 0.75, 0.75, 0.75]], "relaxed_in": "r²SCAN", "starting_structure": "a calculated one from the Open Quantum Materials Database"}, "values": {"mean_charges_e": {"Ti": 1.11, "Ir": -3.59, "Al": 1.38}, "charges_of_unlike_sites_e": {"Ti1": 0.97, "Ti2": 1.24}, "mean_basin_volumes_Å3": {"Ti": 10.8, "Ir": 30.3, "Al": 8.3}}, "ground_state": {"method": "r²SCAN", "program": "our DFT code", "energy_above_hull_meV_per_atom": 62, "magnetic_order": "ferromagnetic"}, "run_times": {"this_property": ["Our DFT code, r²SCAN single point with Bader charges (4 atoms, 15×15×15 k-mesh, spin-polarised): 39 s on 4 vCPUs (AMD EPYC)."]}}